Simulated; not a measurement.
{"formula": "PaOSI", "space_group": "R3m", "property": "band gap", "method": {"name": "HSE06, without phonons or spin–orbit coupling, but for the values that name the coupling", "program": "dft", "known_error": "In our three tests on gaps that end in an empty f level, HSE06 without spin–orbit coupling lay 0 to 1.1 eV above the measured optical gap."}, "notes": ["HSE06's band edges were sought on its k-mesh, at points where the ground state's bands lie at or near their edges, and where its own levels pointed to a narrower gap. So a place that symmetry doesn't fix is usually taken from those bands, and is only rough.", "The change that spin–orbit coupling makes to the gap is from HSE06 made self-consistent with it.", "Coordinates of k are in the reciprocal axes of the conventional cell.", "The remaining notes are on the crystal's structure and ground state.", "Few compounds of Pa have been made, so a missing competing phase is likelier than usual.", "The ground state's two gaps alone don't show whether spin–orbit coupling has inverted the bands."], "values": {"band_gap_eV": 1.68, "gap_type": "indirect", "valence_top_at": "Γ", "conduction_bottom_at": "near k = (0.33, 0.34, 0.05)", "least_direct_gap_eV": 1.83, "least_direct_gap_at": "Γ", "band_gap_with_spin_orbit_eV": 1.08, "least_direct_gap_with_spin_orbit_eV": 1.28}, "structure": {"cell": {"a": 3.861, "c": 21.716}, "sites": [["Pa", "3a", 0, 0, 0], ["O", "3a", 0, 0, 0.3241], ["S", "3a", 0, 0, 0.7416], ["I", "3a", 0, 0, 0.5538]], "relaxed_in": "r²SCAN+rVV10", "starting_structure": "a calculated one from the Alexandria database"}, "ground_state": {"method": "r²SCAN+rVV10", "program": "dft", "energy_above_hull_meV_per_atom": 13, "band_gap_eV": 0.98, "band_gap_with_spin_orbit_eV": 0.47, "magnetic_order": "none"}, "run_times": {"this_property": ["HSE06 single point with band energies (4 atoms, 196 k-points, bands at 4 k-points): 77 s on 16 vCPUs (Intel Xeon).", "HSE06+SOC single point with band energies (4 atoms, 196 k-points, bands at 2 k-points): 92 s on 16 vCPUs (AMD EPYC).", "Together these used 45 vCPU-minutes."]}}